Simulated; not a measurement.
{"formula": "Zn4MnSe4S", "space_group": "Imm2", "property": "infrared spectrum", "method": {"name": "r²SCAN, from the harmonic vibrations at Γ and the Born charges, with those charges from Berry phases, and with the electronic permittivity in PBEsol+U (U = 3.9 eV on Mn)", "program": "dft", "known_error": "In our tests of r²SCAN on 200 measured infrared and Raman lines of 41 crystals, half of the frequencies were within 1.6% and nine in ten within 7%, soft ones worst, but no intensity was compared with a measurement; none of those tests was on a magnet."}, "notes": ["By symmetry, the optical modes are 4A2, seen in Raman spectra alone; and 9A1 + 5B1 + 9B2, seen in both Raman and infrared spectra.", "Only a few kinds of bond are examined in naming a mode's motion, so it may also stretch others.", "The magnetic order has less symmetry than the atoms, and the modes are averaged over its domains, so any splitting that it causes is left out.", "The lines are at their harmonic, transverse frequencies. Stability away from Γ wasn't calculated. Intensities are areas, averaged over directions and for a mole of the formula as it's written. A relative one has the largest as 100, and is null where symmetry forbids the line. Brackets give the direction of the field that is absorbed. Only the main shares of the kinetic energy are given.", "The remaining notes are on the crystal's structure and ground state.", "r²SCAN can choose the wrong magnetic order, or give one to a crystal that really has none."], "caution": "Some of these results are doubtful; see the notes after them.", "values": {"infrared_active_lines": 23, "strongest_line_cm-1": 204, "its_intensity_km_per_mol": 437, "total_intensity_km_per_mol": 1944, "highest_polar_longitudinal_frequency_cm-1": 313, "lines": [{"frequency_cm-1": 51, "symmetry": "A2", "relative_intensity": null, "raman_active": true, "kinetic_energy": "Se 50%, Zn 50%"}, {"frequency_cm-1": 58, "symmetry": "B1 (∥ a)", "relative_intensity": 0, "raman_active": true, "kinetic_energy": "Zn 41%, Se 36%, Mn 15%"}, {"frequency_cm-1": 71, "symmetry": "A2", "relative_intensity": null, "raman_active": true, "kinetic_energy": "Zn 61%, Se 39%"}, {"frequency_cm-1": 74, "symmetry": "B2 (∥ b)", "relative_intensity": 0, "raman_active": true, "kinetic_energy": "Zn 54%, Se 41%"}, {"frequency_cm-1": 80, "symmetry": "B1 (∥ a)", "relative_intensity": 0, "raman_active": true, "kinetic_energy": "Mn 46%, Zn 22%, S 18%"}, {"frequency_cm-1": 83, "symmetry": "A1 (∥ c)", "relative_intensity": 0, "raman_active": true, "kinetic_energy": "Zn 46%, Se 32%, Mn 16%"}, {"frequency_cm-1": 89, "symmetry": "A1 (∥ c)", "relative_intensity": 0, "raman_active": true, "kinetic_energy": "Zn 58%, Se 33%"}, {"frequency_cm-1": 95, "symmetry": "B2 (∥ b)", "relative_intensity": 0, "raman_active": true, "kinetic_energy": "Zn 47%, Se 28%, Mn 21%"}, {"frequency_cm-1": 124, "symmetry": "A1 (∥ c)", "relative_intensity": 0, "raman_active": true, "kinetic_energy": "Zn 50%, Se 47%"}, {"frequency_cm-1": 133, "symmetry": "B2 (∥ b)", "relative_intensity": 0, "raman_active": true, "kinetic_energy": "Zn 48%, Se 34%"}, {"frequency_cm-1": 187, "symmetry": "A1 (∥ c)", "relative_intensity": 5, "raman_active": true, "kinetic_energy": "Zn 51%, Se 44%"}, {"frequency_cm-1": 188, "symmetry": "B2 (∥ b)", "relative_intensity": 0, "raman_active": true, "kinetic_energy": "Zn 74%, Se 18%"}, {"frequency_cm-1": 192, "symmetry": "B2 (∥ b)", "relative_intensity": 9, "raman_active": true, "kinetic_energy": "Se 75%, Zn 24%"}, {"frequency_cm-1": 203, "symmetry": "A1 (∥ c)", "relative_intensity": 18, "raman_active": true, "kinetic_energy": "Se 43%, Zn 41%"}, {"frequency_cm-1": 204, "symmetry": "A2", "relative_intensity": null, "raman_active": true, "kinetic_energy": "Zn 50%, Se 50%"}, {"frequency_cm-1": 204, "symmetry": "B1 (∥ a)", "relative_intensity": 100, "raman_active": true, "kinetic_energy": "Zn 53%, Se 46%"}, {"frequency_cm-1": 206, "symmetry": "B1 (∥ a)", "relative_intensity": 5, "raman_active": true, "kinetic_energy": "Se 56%, Zn 44%"}, {"frequency_cm-1": 206, "symmetry": "A1 (∥ c)", "relative_intensity": 85, "raman_active": true, "kinetic_energy": "Se 44%, Zn 36%, Mn 20%"}, {"frequency_cm-1": 207, "symmetry": "B2 (∥ b)", "relative_intensity": 43, "raman_active": true, "kinetic_energy": "Se 51%, Zn 49%"}, {"frequency_cm-1": 209, "symmetry": "A2", "relative_intensity": null, "raman_active": true, "kinetic_energy": "Se 61%, Zn 39%"}, {"frequency_cm-1": 211, "symmetry": "B2 (∥ b)", "relative_intensity": 61, "raman_active": true, "kinetic_energy": "Se 50%, Zn 25%, Mn 24%"}, {"frequency_cm-1": 219, "symmetry": "A1 (∥ c)", "relative_intensity": 0, "raman_active": true, "kinetic_energy": "Se 59%, Zn 39%"}, {"frequency_cm-1": 227, "symmetry": "B2 (∥ b)", "relative_intensity": 2, "raman_active": true, "kinetic_energy": "Se 54%, Mn 22%, Zn 22%"}, {"frequency_cm-1": 230, "symmetry": "A1 (∥ c)", "relative_intensity": 0, "raman_active": true, "kinetic_energy": "Se 47%, Zn 34%, Mn 17%"}, {"frequency_cm-1": 284, "symmetry": "A1 (∥ c)", "relative_intensity": 42, "raman_active": true, "kinetic_energy": "S 79%", "motion": "stretches Mn–S and Zn–S"}, {"frequency_cm-1": 295, "symmetry": "B2 (∥ b)", "relative_intensity": 32, "raman_active": true, "kinetic_energy": "S 79%, Zn 18%", "motion": "stretches Zn–S"}, {"frequency_cm-1": 300, "symmetry": "B1 (∥ a)", "relative_intensity": 43, "raman_active": true, "kinetic_energy": "S 70%, Mn 30%", "motion": "stretches Mn–S"}]}, "structure": {"cell": {"a": 3.992, "b": 19.918, "c": 5.66}, "sites": [["Zn", "4d", 0, 0.2011, 0], ["Zn", "4d", 0, 0.4024, 0.0028], ["Mn", "2a", 0, 0, 0.0317], ["Se", "4d", 0, 0.1, 0.7536], ["Se", "4d", 0, 0.3017, 0.7516], ["S", "2b", 0, 0.5, 0.7696]], "relaxed_in": "r²SCAN", "starting_structure": "a calculated one, made by putting other elements into a structure from the Materials Project or the Crystallography Open Database and relaxing it with the learned potential PET-OMat"}, "ground_state": {"method": "r²SCAN", "program": "dft", "energy_above_hull_meV_per_atom": 13, "magnetic_order": "antiferromagnetic"}, "notes_on_the_results": {"notes": ["Those differ slightly, which adds to the error of any difference between the runs, and can by itself fail a check.", "HSE06 gave no electronic permittivity. The response to a field didn't converge with the k-points of our usual mesh, and no finer one was run. So PBEsol stood in for HSE06, with a U of 3.9 eV on Mn. In our tests PBEsol+U's value was 8 to 34% above HSE06's in seven magnets, and 81% in one with a narrow gap, so it doesn't compare well with another crystal's in HSE06.", "The second strongest line, at 206 cm⁻¹, is 85% as strong as the strongest, so a small error could make them change places.", "The Born charges, as means over directions and each element's atoms, are 2.04 for Zn, 1.90 for Mn, −1.98 for Se and −2.14 for S.", "The remaining notes are on the crystal's structure and ground state.", "Without a U, the gap in r²SCAN of a compound with moments on an open d shell can be several times too narrow."]}, "run_times": {"this_property": ["r²SCAN finite-difference Γ-point phonons with their ground state (20 atoms, 36 k-points, spin-polarised): 7.5 min on 16 vCPUs (AMD EPYC).", "r²SCAN single point with Berry-phase polarisation, 31 runs (20 atoms, 100 k-points, spin-polarised): 17 s to 4.2 min each on 16 vCPUs, summing to 54 min.", "HSE06 single point (20 atoms, 15 k-points, spin-polarised): 2.0 min on 16 vCPUs (Intel Xeon).", "HSE06 DFPT permittivity and Born charges with their ground state (20 atoms, 15 k-points, spin-polarised): 35 min on 32 vCPUs (Intel Xeon).", "PBEsol+U single point (20 atoms, 24 k-points, spin-polarised): 24 s on 4 vCPUs (AMD EPYC).", "PBEsol+U single point (20 atoms, 100 k-points, spin-polarised): 25 s on 16 vCPUs (AMD EPYC).", "PBEsol+U single point with band energies, 2 runs (20 atoms, 100 k-points, spin-polarised): 17 s (bands at 16 k-points) and 50 s (bands at 57 k-points) on 16 vCPUs (AMD EPYC).", "PBEsol+U DFPT permittivity and Born charges with their ground state (20 atoms, 15 k-points, spin-polarised): 5.2 min on 16 vCPUs (Intel Xeon).", "PBEsol+U DFPT permittivity and Born charges with their ground state (20 atoms, 64 k-points, 128-point k-mesh for the density and further k-points of its own for the field's response, spin-polarised): 3.8 min on 32 vCPUs (Intel Xeon).", "Together these used 40 vCPU-hours."]}}